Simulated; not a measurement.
{"formula": "CsGeBr3", "space_group": "R3m", "property": "the gap and the moments in a hybrid functional", "method": {"name": "a hybrid functional, starting from the crystal as relaxed in r²SCAN+rVV10", "program": "dft", "settings": {"hybrid": "PBE0"}, "run_in": "PBE0", "as_run": ["The DFT code calculated the crystal as relaxed in r²SCAN+rVV10, with no atom moved, in PBE0, which has 25% exact exchange at every range, with the rest of exchange and correlation from PBE."], "in_general": "Bands and any moments are made self-consistent in the hybrid from the ground state's magnetic order, with atoms held and without spin–orbit coupling. The less a crystal screens, the more exact exchange it needs. In our tests against 125 nonmagnetic solids' measured gaps, HSE06 was mostly nearer where PBE0 gave under 5 eV, which averaged 0.5 too wide. PBE0 was nearer above. Beyond 6.5 eV both fell short. The DFT code gives the levels and the moments, and our own scripts find the band edges among them."}, "notes": ["The DFT code calculated the crystal as relaxed in r²SCAN+rVV10, with no atom moved, in PBE0, which has 25% exact exchange at every range, with the rest of exchange and correlation from PBE."], "structure": {"cell": {"a": 7.827, "c": 9.849}, "sites": [["Cs", "3a", 0, 0, 0], ["Ge", "3a", 0, 0, 0.4767], ["Br", "9b", 0.1606, 0.8394, 0.3423]], "relaxed_in": "r²SCAN+rVV10", "starting_structure": "a calculated one from the Materials Project"}, "values": {"band_gap_by_PBE0_in_eV": 2.11}, "notes_on_the_results": {"notes": ["Band gap (PBE0): 2.11 eV, direct, at the zone-boundary point k = (0, 0, 1.5). r²SCAN+rVV10's own gap is 1.20 eV, and direct. Here k is in the reciprocal axes of the conventional cell."]}, "run_times": {"this_calculation": ["PBE0 single point with band energies (5 atoms, 108 k-points, bands at 1 k-point): 32 s on 16 vCPUs (AMD EPYC)."]}}